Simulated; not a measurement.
{"formula": "CaB3O3(OH)5·4H2O", "space_group": "P2_1/c", "property": "the thermal expansion, the Grüneisen parameter, and the volume and bulk modulus when warm", "method": {"name": "quasi-harmonic phonons, starting from the crystal as relaxed in r²SCAN+rVV10", "program": "The DFT code; the learned potential PET-OMAD; the learned potential PET-MAD; the learned potential PET-OMat", "settings": {"functional": "r2SCAN", "axes": false}, "run_in": "r²SCAN+rVV10", "by_quantity": ["bulk modulus: r²SCAN+rVV10, Reuss's bound at 300 K", "Grüneisen parameter: r²SCAN+rVV10, quasi-harmonic to first order, at 300 K", "heat capacity: r²SCAN+rVV10, quasi-harmonic to first order, at constant pressure, with the electrons' part, if any, at 300 K", "linear thermal expansion: r²SCAN+rVV10, quasi-harmonic to first order, at 300 K; a mean over directions"], "in_general": "Phonons at a few wavevectors are calculated with the crystal pulled and pushed, after relaxing it in the chosen functional. Grüneisen's relation gives the expansion, at the volume of 0 K. Further anharmonicity and magnetic disorder are left out. For 50 simple crystals at 300 K, PBEsol and r²SCAN were typically 5–10% off measurement, and one time in ten a quarter off (Adachi, 2009; Corruccini and Gniewek, 1961; others). The DFT code gives the forces and stresses. Our own scripts take the compliance and the phonons by finite differences, and sum over the modes. Learned potentials, on structures that they relaxed, usually guide the choice of wavevectors and swelling.", "caveats": ["Learned potentials only chose its wavevectors and screened its stability.", "Here the full approximation takes each frequency as a straight line in the strain. In our test on seven cubic crystals, a fifth to a third of its rise over the first-order value came from that simplification.", "This first-order formula was chosen here over the full quasi-harmonic one because it matched measured expansions better, and this crystal may have been among those compared."]}, "caution": "Some of these results are doubtful; see the notes after them.", "structure": {"cell": {"a": 8.249, "b": 11.903, "c": 10.501, "beta": 114.46}, "sites": [["Ca", "4e", 0.1527, 0.1334, 0.0312], ["H", "4e", 0.0235, 0.7069, 0.7891], ["H", "4e", 0.1948, 0.7372, 0.0205], ["H", "4e", 0.2319, -0.0271, 0.4529], ["H", "4e", 0.1649, 0.1167, 0.5834], ["H", "4e", 0.2995, 0.093, 0.3222], ["H", "4e", 0.3373, 0.5976, 0.6446], ["H", "4e", 0.3389, 0.6092, 0.8329], ["H", "4e", 0.3519, 0.1611, 0.5986], ["H", "4e", 0.3903, 0.0935, 0.8917], ["H", "4e", 0.356, 0.7365, 0.8092], ["H", "4e", 0.3537, 0.221, 0.3343], ["H", "4e", 0.433, 0.6202, 0.1697], ["H", "4e", 0.4899, 0.6463, 0.4709], ["B", "4e", 0.0208, 0.5364, 0.7595], ["B", "4e", 0.1801, 0.6026, 0.4326], ["B", "4e", 0.2227, 0.5696, 0.2118], ["O", "4e", -0.008, 0.6533, 0.7126], ["O", "4e", 0.0248, 0.5309, 0.3665], ["O", "4e", 0.0903, 0.0071, 0.6651], ["O", "4e", 0.1102, 0.711, 0.4556], ["O", "4e", 0.21, 0.5172, 0.855], ["O", "4e", 0.2233, 0.1745, 0.5513], ["O", "4e", 0.2766, 0.6206, 0.3399], ["O", "4e", 0.3072, 0.5944, 0.1256], ["O", "4e", 0.302, 0.549, 0.5624], ["O", "4e", 0.3508, 0.1524, 0.2819], ["O", "4e", 0.3931, 0.1564, 0.9507], ["O", "4e", 0.4128, 0.6649, 0.8087]], "relaxed_in": "r²SCAN+rVV10", "starting_structure": "one from the Crystallography Open Database (Clark, Acta Crystallographica, 1959, doi:10.1107/S0365110X59000457), to which we added H by geometry"}, "values": {"mean_linear_thermal_expansion_at_300_K_by_r²SCAN+rVV10_in_10⁻⁶/K": 25.0, "mean_linear_thermal_expansion_from_300_to_1000_K_by_r²SCAN+rVV10_in_10⁻⁶/K": null, "mean_Grüneisen_parameter_at_300_K_by_r²SCAN+rVV10": 1.01, "thermal_pressure_coefficient_at_300_K_by_r²SCAN+rVV10_in_MPa/K": 2.4, "Reuss_bulk_modulus_at_300_K_by_r²SCAN+rVV10_in_GPa": "29.6 (and 34.1 at 0 K without vibrations)", "heat_capacity_at_constant_pressure_at_300_K_by_r²SCAN+rVV10_in_J/(K·mol_of_atoms)": 12.0, "volume_at_300_K_with_vibrations_by_r²SCAN+rVV10_in_Å³_per_atom": "8.29 (and 8.09 without them)", "mean_linear_thermal_expansion_at_300_K_in_the_full_quasi-harmonic_approximation_by_r²SCAN+rVV10_in_10⁻⁶/K": 28.6, "share_of_the_positive_part_of_the_expansion_at_300_K_that_modes_with_a_negative_Grüneisen_parameter_cancel_by_r²SCAN+rVV10_in_%": 1}, "notes_on_the_results": {"notes": ["Thermal expansion, quasi-harmonic to first order, in the DFT code with r²SCAN+rVV10. The phonons are frozen waves at one special wavevector, in a supercell of 232 atoms, with the crystal pulled and pushed by up to 0.8%. The wavevectors were chosen by the learned potentials PET-OMAD and PET-MAD, on structures that the potentials relaxed and DFT didn't. Lacking dispersion forces, those potentials can't judge the modes that move whole chains or molecules, so how much is missed by taking so few isn't known.", "At 300 K the mean linear coefficient is 25.0 × 10⁻⁶/K. The mean coefficient is 11.8 at 100 K, 20.4 at 200 K, 27.8 at 400 K, 29.6 at 500 K and 31.5 at 700 K. By 1000 K its mean length has changed by over 1.7%, beyond which this first-order theory isn't trusted. At face value, and if the crystal stays solid, it gives 32.4 at 1000 K, 32.5 at 1300 K and an average of 30.4 from 300 to 1000 K, which isn't counted as a result. The modes and the stiffness are kept as at 0 K, so a real crystal's coefficient usually rises further when hot.", "At 300 K the coefficient is the mean Grüneisen parameter, 1.01, times the heat capacity, 2.38 J/(K cm³), over three times the bulk modulus, 32.0 GPa by Reuss's bound, all at the volume that zero-point motion gives at 0 K. The first two multiply to the thermal pressure coefficient, by which the pressure rises at fixed volume: 2.40 MPa/K. The full quasi-harmonic approximation, which lets the crystal soften as it swells, gives 28.6 × 10⁻⁶/K, and in insulators tends to overshoot. Here the full approximation takes each frequency as a straight line in the strain. In our test on seven cubic crystals, a fifth to a third of its rise over the first-order value came from that simplification.", "The lowest third of the modes, at 213 cm⁻¹ on average and with 76% of their kinetic energy on O, have a Grüneisen parameter of 1.29, and add 20.6 × 10⁻⁶/K to the mean coefficient. For the middle third (683 cm⁻¹, 50% on H) those are 0.51 and 4.1, and for the highest (2260 cm⁻¹, 75% on H) 0.36 and 0.3. Each parameter may be off by 0.4 or more. Modes with a negative Grüneisen parameter cancel under 1% of what the rest adds.", "Zero-point motion changes the static crystal's volume by +1.16%, and warming to 300 K by a further +1.33%, which makes 8.29 Å³ per atom. That takes the bulk modulus from the static crystal's 34.1 GPa to 29.6. The heat capacity at 300 K is 11.7 J/(K·mol of atoms) at constant volume, and 12.0 at constant pressure.", "The calculated modes' frequencies follow, in cm⁻¹ at the volume of 0 K, with each one's Grüneisen parameter under an even pressure in brackets. At q = (1/2, 0, 0): 31 (−0.84), 38 (0.04), 62 (1.15), 67 (0.66), 71 (0.87), 73 (0.11), 73 (1.76), 78 (0.41), 81 (0.78), 85 (1.30), 92 (1.04), 93 (1.07), 97 (0.75), 97 (1.01), 99 (0.50), 100 (2.12), 100 (0.92), 100 (0.91), 105 (1.05), 112 (1.87), 113 (1.18), 114 (1.39), 114 (1.78), 119 (0.94), 120 (1.99), 122 (1.87), 128 (1.44), 129 (1.34), 130 (1.08), 135 (1.70), 138 (1.31), 140 (1.42), 143 (1.97), 144 (1.20), 146 (1.70), 147 (1.43), 148 (1.15), 149 (1.51), 150 (1.20), 153 (1.70), 158 (1.16), 158 (0.96), 161 (1.47), 162 (1.73), 164 (1.60), 168 (1.89), 170 (1.37), 172 (1.84), 173 (1.32), 183 (1.74), 183 (1.36), 185 (1.37), 185 (1.55), 193 (1.15), 193 (1.29), 194 (1.65), 197 (1.39), 197 (1.74), 204 (1.41), 205 (1.73), 206 (1.65), 208 (1.66), 211 (1.45), 211 (1.34), 217 (1.16), 218 (1.30), 219 (0.82), 220 (1.46), 224 (1.50), 229 (2.04), 231 (1.69), 235 (1.68), 238 (1.80), 241 (1.94), 251 (2.18), 252 (1.75), 255 (2.36), 256 (1.86), 257 (2.24), 260 (1.56), 269 (2.10), 271 (1.56), 276 (1.29), 277 (1.46), 279 (0.97), 286 (1.47), 286 (1.14), 286 (1.04), 287 (1.87), 300 (0.97), 303 (1.63), 310 (1.06), 319 (1.41), 331 (1.00), 332 (0.98), 336 (1.23), 336 (1.51), 337 (1.18), 338 (1.42), 340 (1.38), 344 (1.11), 346 (1.17), 350 (0.84), 360 (0.93), 365 (0.70), 374 (0.74), 375 (0.71), 379 (0.75), 380 (0.69), 383 (0.78), 385 (0.59), 388 (0.64), 389 (0.86), 392 (0.93), 393 (0.74), 394 (0.65), 405 (0.63), 406 (0.97), 408 (0.87), 408 (0.68), 423 (0.46), 424 (0.52), 430 (0.54), 432 (0.62), 452 (0.32), 456 (0.40), 463 (0.27), 466 (0.29), 469 (0.30), 472 (0.45), 479 (0.49), 483 (0.49), 508 (0.28), 508 (0.18), 511 (0.24), 511 (0.18), 517 (0.34), 523 (0.60), 535 (0.32), 537 (0.39), 541 (0.48), 544 (0.36), 548 (0.44), 550 (0.45), 567 (0.51), 567 (0.29), 570 (0.23), 572 (0.38), 575 (0.59), 576 (0.20), 591 (0.67), 591 (0.35), 591 (0.60), 592 (0.53), 605 (0.32), 609 (0.33), 611 (0.31), 611 (0.54), 617 (0.34), 623 (0.38), 624 (0.36), 625 (0.46), 625 (0.42), 629 (0.47), 636 (0.51), 2 × 639 (0.59), 640 (0.45), 653 (0.98), 658 (1.02), 661 (0.54), 664 (0.65), 666 (0.65), 670 (0.49), 671 (0.31), 672 (0.92), 680 (0.69), 680 (0.44), 680 (0.85), 683 (0.92), 689 (0.81), 698 (0.42), 703 (0.49), 707 (0.37), 709 (0.70), 710 (0.50), 711 (0.76), 718 (0.89), 725 (0.39), 726 (0.47), 730 (0.60), 731 (0.46), 739 (0.72), 752 (0.72), 753 (0.85), 759 (0.70), 792 (0.83), 794 (0.90), 797 (0.84), 799 (0.54), 805 (0.47), 806 (0.68), 808 (0.38), 809 (0.45), 816 (0.76), 821 (0.72), 822 (0.56), 825 (0.69), 834 (0.86), 834 (0.89), 837 (0.80), 847 (0.85), 879 (0.28), 881 (0.36), 884 (0.21), 887 (0.25), 901 (0.29), 902 (0.20), 907 (0.19), 907 (0.30), 918 (0.85), 933 (0.80), 937 (0.44), 938 (1.00), 948 (0.23), 964 (0.42), 967 (0.39), 980 (0.51), 985 (0.28), 986 (0.39), 989 (0.32), 993 (0.20), 998 (0.29), 1004 (0.64), 1006 (0.23), 1008 (0.42), 1013 (0.30), 1015 (0.60), 1021 (0.42), 1022 (0.34), 1029 (0.40), 1030 (0.52), 1031 (0.49), 1044 (0.62), 1049 (0.46), 1052 (0.66), 1054 (0.51), 1061 (0.57), 1074 (0.65), 1082 (0.28), 1084 (0.20), 1089 (0.39), 1107 (0.27), 1124 (0.26), 1130 (0.17), 1132 (0.15), 1151 (0.38), 1156 (0.38), 1161 (0.37), 1169 (0.40), 1203 (0.48), 1208 (0.46), 1223 (0.51), 1225 (0.45), 1247 (0.32), 1255 (0.34), 1267 (0.38), 1273 (0.23), 1273 (0.33), 1281 (0.26), 1285 (0.28), 1286 (0.30), 1342 (0.12), 1343 (0.11), 1346 (0.11), 1362 (0.14), 1429 (0.13), 1438 (0.10), 1442 (0.11), 1445 (0.12), 1639 (−0.02), 1640 (−0.02), 1650 (−0.01), 1654 (−0.01), 1660 (0.02), 1662 (0.01), 2 × 1664 (0.02), 1670 (0.00), 1674 (0.00), 1676 (−0.01), 1677 (0.00), 1693 (0.01), 1694 (0.00), 1697 (0.01), 1701 (0.02), 2971 (−0.65), 2975 (−0.64), 2981 (−0.63), 2992 (−0.62), 3081 (−0.57), 3087 (−0.61), 3106 (−0.45), 3116 (−0.46), 3213 (−1.03), 3218 (−0.96), 3221 (−0.92), 3228 (−0.99), 3408 (−0.34), 3409 (−0.33), 3410 (−0.33), 3412 (−0.32), 3425 (−0.27), 3425 (−0.28), 3426 (−0.28), 3451 (−0.26), 3470 (−0.19), 3471 (−0.18), 3473 (−0.21), 3476 (−0.23), 3508 (−0.18), 3509 (−0.20), 3512 (−0.45), 3514 (−0.24), 3515 (−0.39), 3520 (−0.36), 3524 (−0.34), 3526 (−0.16), 3562 (−0.26), 3563 (−0.25), 3564 (−0.25), 3565 (−0.25), 3577 (−0.23), 3583 (−0.20), 3584 (−0.20), 3588 (−0.21), 3602 (−0.06), 3607 (−0.06), 2 × 3610 (−0.08), 2 × 3673 (−0.17), 3678 (−0.16), 3679 (−0.16), 2 × 3775 (−0.01), 2 × 3779 (0.00). Here q is in the reciprocal axes of the conventional cell.", "In DFT the crystal is stable at the wavevectors that were calculated, near the volume that zero-point motion gives it, and hasn't been tested elsewhere. It is stable throughout the zone in the learned potentials PET-OMAD, PET-MAD and PET-OMat, on structures that the potentials relaxed and DFT didn't. Left out are defects, melting and other changes of phase, and any anharmonicity beyond the modes' shift with strain. With no bonded network the motions are very anharmonic, so the coefficients may be far off, above all along an axis."], "on_the_method": {"caveats": ["In DFT the crystal is stable at the wavevectors that were calculated, near the volume that zero-point motion gives it, and hasn't been tested elsewhere. It is stable throughout the zone in the learned potentials PET-OMAD, PET-MAD and PET-OMat, on structures that the potentials relaxed and DFT didn't. Left out are defects, melting and other changes of phase, and any anharmonicity beyond the modes' shift with strain. With no bonded network the motions are very anharmonic, so the coefficients may be far off, above all along an axis.", "Each parameter may be off by 0.4 or more."]}}, "run_times": {"this_calculation": ["The learned potential PET-OMAD, relaxation, and quasi-harmonic phonons in supercells (116-atom unit cell): 31 min on 16 vCPUs (Intel Xeon).", "The learned potential PET-MAD, relaxation, and quasi-harmonic phonons in supercells (116-atom unit cell): 58 min on 16 vCPUs (AMD EPYC).", "The learned potential PET-OMat, relaxation, and quasi-harmonic phonons in supercells (116-atom unit cell): 32 min on 16 vCPUs (Intel Xeon).", "r²SCAN+rVV10 single point, 360 runs: from 12 s (116 atoms, 24 k-points) to 2.5 min (232 atoms, 8 k-points) on 16 vCPUs, summing to 3.6 h.", "Together these used 90 vCPU-hours."]}}